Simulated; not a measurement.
{"formula": "ScBO3", "space_group": "R-3c", "property": "point defect", "of": {"defect": "interstitial O"}, "method": {"name": "DD-RSH-CAM supercell at one k-point, with the atoms held where r²SCAN left them after a search in PBEsol, and corrected for its size", "program": "VASP 6.6.1, with our DFT code for the band gap and the permittivities, and pydefect 0.10.1 for the correction", "known_error": "This sort of defect wasn't checked systematically, but donors' levels deeper than 0.1 eV were 0.4 eV from measured ones on average, and anion vacancies' 0.2 eV."}, "notes": ["Charges from +2 to −2 were calculated, in a supercell of 80 atoms whose images lie 9.5 Å apart. There, at one mean-value k-point, away from Γ, VASP relaxed 16 defect structures with PBEsol, and then, with r²SCAN, the best at each charge that the defect held. A relaxation stops, often at its first step in the second functional, once it is predicted to gain under 4 meV more in the first or 8 meV in the second, and that gain is counted. One that runs out of steps may have up to 50 meV left. The size correction (after Kumagai and Oba) uses a static permittivity of 12.6 to 13.4 by axis.", "Each charge's spin was chosen in PBEsol, at a k-point that splits degenerate levels, so a higher one may be the true one. Only its likeliest places were calculated, so a lower one may have been missed. Only the nearest neighbours are listed, so longer bonds may be left out.", "In our tests on nine oxides of Zn, Cd or main-group metals, DD-RSH-CAM's gap was always wider than the measured one, by 0.7 eV on average. So this gap may be too wide, and levels may lie nearer one edge or both than is given.", "The remaining notes are on the crystal's structure and ground state.", "The gap in r²SCAN is typically 20 to 30% too narrow, by our tests."], "caution": "Some of these results are doubtful; see the notes after them.", "values": {"host_band_gap_eV": 8.38, "stable_charges": [1, 0, -2], "transition_levels": [{"charges": "+1/0", "above_valence_band_eV": 1.88, "below_conduction_band_eV": 6.5}, {"charges": "0/-2", "above_valence_band_eV": 4.04, "below_conduction_band_eV": 4.34}]}, "structure": {"cell": {"a": 4.763, "c": 15.302}, "sites": [["Sc", "6b", 0, 0, 0], ["B", "6a", 0, 0, 0.25], ["O", "18e", 0.2893, 0, 0.25]], "relaxed_in": "r²SCAN", "starting_structure": "a measured one from the Crystallography Open Database"}, "ground_state": {"method": "r²SCAN", "program": "our DFT code", "energy_above_hull_meV_per_atom": 0, "magnetic_order": "none"}, "notes_on_the_results": {"notes": ["VASP then ran DD-RSH-CAM on five of the defect's structures and on the perfect cell, with the atoms held. Those are the states that were stable in r²SCAN or might become so, and the hybrid hasn't tested any other charge. The valence-band top is the perfect cell's highest level, moved by r²SCAN's step from its k-point to the true top, and the gap of 8.4 eV is DD-RSH-CAM's by our DFT code. DD-RSH-CAM's share of exact exchange falls from 100% at short range to 28% at long range, which is the inverse of the crystal's electronic permittivity, and is half way between at 0.3 Å.", "As the Fermi level rises through the gap, the defect's charge goes from +1 to 0, then −2. (+1/0) lies 1.88 eV above the valence-band top and 6.50 eV below the conduction-band bottom. (0/−2) lies 4.04 eV above the valence-band top and 4.34 eV below the conduction-band bottom. It takes more than one electron at once (negative U), and there the charge −1 lies 0.27 eV higher.", "Counting from the valence-band top, the study from r²SCAN's energies, in HSE06's gap of 6.3 eV, has (+2/+1) at 0.41 eV; (+1/0) at 1.12 eV; (0/−2) at 2.54 eV. That puts (+2/+1) 5.89 eV, (+1/0) 5.18 eV and (0/−2) 3.76 eV below HSE06's conduction-band bottom.", "At a charge of −2, it has 1 B at 1.45 Å and 2 Sc at 2.12 to 2.17 Å, and one O atom has moved 0.9 Å away from it. At a charge of 0, it has 1 B at 1.39 Å, 1 O at 1.44 Å and 1 Sc at 2.15 Å, and one O atom has moved 0.8 Å away from it. At a charge of +1, with one unpaired electron and 80% of the atoms' spin on two O, it has 1 O at 1.37 Å and 1 B at 1.49 Å.", "At a charge of +1, DD-RSH-CAM leaves a force of 3.0 eV/Å, net of any in the perfect cell, on an atom, so that state might gain up to some tenths of an eV by relaxing."]}, "run_times": {"this_property": ["Our DFT code, r²SCAN DFPT permittivity and Born charges with their ground state (10 atoms, 108 k-points, further k-points of its own for the field's response): 12 s on 4 vCPUs (AMD EPYC).", "Our DFT code, RPA@r²SCAN dielectric matrix at one q-point with its ground state (10 atoms, 4 k-points, 899 empty bands, 150 eV screening cutoff): 7 s on 16 vCPUs (AMD EPYC).", "Our DFT code, DD-RSH-CAM single point (10 atoms, 4×4×4 k-mesh): 8 s on 16 vCPUs (AMD EPYC).", "Our DFT code, DD-RSH-CAM's screened stand-in single point with band energies (10 atoms, 4×4×4 k-mesh, bands at 1 k-point): 17 s on 16 vCPUs (AMD EPYC).", "Our DFT code, r²SCAN single point (10 atoms, 108 k-points): 5 s on 4 vCPUs (AMD EPYC).", "Our DFT code, HSE06 single point with band energies (10 atoms, 4×4×4 k-mesh, bands at 1 k-point): 11 s on 16 vCPUs (AMD EPYC).", "Our DFT code, r²SCAN single point with band energies (10 atoms, 196 k-points, bands at 4 k-points): 7 s on 4 vCPUs (AMD EPYC).", "Our DFT code, r²SCAN DFPT Γ-point phonons, permittivity and Born charges with their ground state (10 atoms, 108 k-points, further k-points of its own for the field's response): 11 s on 16 vCPUs (AMD EPYC).", "pydefect, finite-size charge corrections, 19 runs: 2 to 4 s each on 4 vCPUs, summing to 58 s.", "Its runs, timed or not, include those on the perfect crystal, and the semilocal search for the defect's structures."]}}